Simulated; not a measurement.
{"reaction": "HfFCl3 → HfCl3 + F", "what": "Loss of F from trichlorofluorohafnium as a radical, in the gas", "about": "Each species is calculated as one uncharged molecule in vacuum, in its lowest form found, whatever its form in a real solid, liquid or vapour. Molecules are chosen to fill series, and some have never been made.", "series": ["Loss of F from MFCl3 as a radical, in the gas", "Loss of X from HfCl3X as a radical, in the gas", "Loss of F from HfFZ3 as a radical, in the gas", "Loss of F from HfFₙCl₄₋ₙ as a radical, in the gas"], "method": {"program": "The DFT code, in Gaussian basis sets, with all electrons and scalar relativity (X2C).", "structures": "Shapes, conformers and spins were searched with the learned potential OrbMol-v2. The lowest few of each spin were then relaxed in PBE0-D3(BJ), which also gave the harmonic vibrations. That used x2c-TZVPPall on C and H, and the energies' basis on other atoms.", "energies": "Single points on those structures, each with a search for lower electronic states, in x2c-TZVPPall (quadruple zeta from K on) with added diffuse functions, and with no counterpoise correction. Open shells are unrestricted, and so is a singlet where that lowers it. Each species has the spin that is lowest in ωB97M-V, which is the main method. ωB97M(2) is a double hybrid. Its second-order term can fail badly for a partly filled d shell, above all in the first row.", "CCSD(T)": "On restricted Hartree–Fock orbitals, in x2c-TZVPPall, plus MP2's change on going to x2c-QZVPPall with added diffuse functions. Hf to Hg instead have cc-pwCVTZ-PP and cc-pwCVQZ-PP, with core potentials. The valence is correlated, with any shells just under it, and the rest is frozen. It isn't extrapolated to a complete basis.", "thermal_terms": "An ideal gas at 1 bar, of rigid rotors with PBE0-D3(BJ)'s unscaled harmonic vibrations. The entropy of modes under about 100 cm⁻¹ is damped by Grimme's formula. Only one conformer counts, so entropies and free energies of floppy molecules are rough. All the methods share these terms, and the spin–orbit shift.", "charges_and_bond_orders": "Intrinsic charges and spin populations come from the DFT code's own form of intrinsic atomic orbitals, and bond orders are Wiberg–Mayer indices in similar orbitals.", "spin_orbit_coupling": "Its shift is that of self-consistent two-component PBE0, in a triple-zeta basis with spin–orbit core potentials on heavy atoms. A light degenerate radical has its first-order lowering instead, and a free F, Cl or Br atom has its hydride's shift plus that lowering (an atom's from the DFT code's built-in PBE atom)."}, "check_against_measurements": "This reaction counts as unchecked, as the check had too few cases like it. On 30 measured transition metals' bond enthalpies (nearly all to F, Cl or methyl, and none of them to Zr or Hf), ωB97M-V is off by a mean of 18 kJ/mol (4.8%), and passes the marks that were set beforehand.", "check_of_the_search": "Of 139 random reactions that were searched again, with 2.5 times the effort and other random starts, 0 of 263 species and 2 of 32 saddles came out over 4 kJ/mol lower. The largest fall in a barrier was 41 kJ/mol (13%). The reaction enthalpies moved by a mean of 0.1 kJ/mol (0.04%). That leaves out 1 whose repeat hadn't ended.", "products_less_reactants": {"enthalpy_at_298_K_kJ_per_mol": {"ωB97M-V": 657.9, "PBE0-D3(BJ)": 644.6, "r²SCAN-D4": 659.2, "ωB97M(2)": 655.5, "CCSD(T)": 665.6}, "agreement": "The 5 values agree on its sign. They span 21 kJ/mol, or 3% of ωB97M-V's.", "its_parts_kJ_per_mol": {"ωB97M-V electronic energy": 663.5, "spin–orbit shift": -2.4, "PBE0-D3(BJ) zero-point energy": -6.4, "heating to 298 K": 3.2}, "PBE0-D3(BJ)_entropy_at_298_K_J_per_mol_K": 135, "ωB97M-V_Gibbs_energy_at_1_bar_kJ_per_mol": {"298 K": 618, "500 K": 591, "700 K": 564}, "D3(BJ)_dispersion's_part_of_PBE0's_value_kJ_per_mol": 2.9}, "the_broken_bond_in_PBE0-D3(BJ)": {"ligand": "F", "distances_Å": {"Hf–F": 1.871}, "bond_order": 0.89, "relaxed_force_constant_N_per_m": 451, "ligand's_intrinsic_charge_e": -0.45, "ligand's_Bader_charge_e": -0.68, "electronic_energy_to_part_the_unrelaxed_fragments_kJ_per_mol": 674, "their_relaxation_afterwards_kJ_per_mol": {"the rest": -25, "the ligand": 0}}, "ceilings_on_the_rate": {"method": "A rough ceiling, as no path was searched: the equilibrium constant, times the rate at which the two products would rejoin if every collision of hard spheres 5 Å across did so, and at most kT/h. A barrier to rejoining, a change of spin or the need to line up makes the real rate lower, perhaps by powers of ten. It's the forward rate alone, in the high-pressure limit, so a small molecule at a reactor's pressure can be far slower, and a surface far faster. The rates aren't checked against measurements, and an error of 10 kJ/mol changes one 8-fold at 300 °C. The methods share their entropies, whose error can be tenfold too, and isn't in the spread.", "200 °C": {"log10_of_the_rate_per_s": {"ωB97M-V": -55.6, "PBE0-D3(BJ)": -54.2, "r²SCAN-D4": -55.8, "ωB97M(2)": -55.4, "CCSD(T)": -56.5}, "spread_across_methods_in_powers_of_ten": 2.3, "in_ωB97M-V": {"set_by": "the products' parting", "ΔH_kJ_per_mol": 658, "log10_of_the_prefactor_of_exp(−ΔH/RT)_per_s": 17.0}}, "300 °C": {"log10_of_the_rate_per_s": {"ωB97M-V": -43.0, "PBE0-D3(BJ)": -41.8, "r²SCAN-D4": -43.1, "ωB97M(2)": -42.8, "CCSD(T)": -43.7}, "spread_across_methods_in_powers_of_ten": 1.9, "in_ωB97M-V": {"set_by": "the products' parting", "ΔH_kJ_per_mol": 658, "log10_of_the_prefactor_of_exp(−ΔH/RT)_per_s": 17.0}}, "400 °C": {"log10_of_the_rate_per_s": {"ωB97M-V": -34.2, "PBE0-D3(BJ)": -33.1, "r²SCAN-D4": -34.3, "ωB97M(2)": -34.0, "CCSD(T)": -34.8}, "spread_across_methods_in_powers_of_ten": 1.6, "in_ωB97M-V": {"set_by": "the products' parting", "ΔH_kJ_per_mol": 658, "log10_of_the_prefactor_of_exp(−ΔH/RT)_per_s": 16.9}}}, "species": [{"species": "HfFCl3", "name": "trichlorofluorohafnium", "formula": "Cl3FHf", "spin": "singlet", "starts_relaxed": {"by the learned potential": 16, "by DFT, until clearly higher": 3}, "in_PBE0-D3(BJ)": {"bonds_to_the_centre": [{"ligand": "F", "count": 1, "distances_Å": {"Hf–F": 1.871}, "bond_order": 0.89, "relaxed_force_constant_N_per_m": 451, "ligand's_intrinsic_charge_e": -0.45}, {"ligand": "Cl", "count": 3, "distances_Å": {"Hf–Cl": 2.309}, "bond_order": 1.06, "relaxed_force_constant_N_per_m": 261, "ligand's_intrinsic_charge_e": -0.33}], "angles_degrees": {"Cl–Hf–Cl": [110], "Cl–Hf–F": [109]}, "centre's_charge_e": {"intrinsic": 1.43, "Bader": 2.53}, "dipole_moment_D": 0.13, "highest_filled_level_eV": -9.7, "orbital_gap_eV": 7.83, "zero_point_energy_kJ_per_mol": 14.7, "entropy_at_298_K_J_per_mol_K": 370, "strongest_harmonic_infrared_bands_[cm⁻¹,km/mol]": [[101, 7], [146, 10], [386, 12], [396, 182], [676, 108]], "atoms_Å": "Hf 0.000 0.000 0.000; F 1.362 -1.029 -0.767; Cl 0.727 2.183 0.188; Cl -0.492 -0.853 2.088; Cl -1.865 -0.097 -1.358"}}, {"species": "HfCl3", "name": "hafnium trichloride", "formula": "Cl3Hf", "spin": "doublet", "⟨S²⟩_in_ωB97M-V": 0.751, "starts_relaxed": {"by the learned potential": 16, "by DFT, until clearly higher": 5}, "in_PBE0-D3(BJ)": {"bonds_to_the_centre": [{"ligand": "Cl", "count": 3, "distances_Å": {"Hf–Cl": 2.307}, "bond_order": 1.06, "relaxed_force_constant_N_per_m": 251, "ligand's_intrinsic_charge_e": -0.33}], "angles_degrees": {"Cl–Hf–Cl": [120]}, "centre's_charge_e": {"intrinsic": 1.0, "Bader": 1.93}, "centre's_intrinsic_spin_population": 1.05, "dipole_moment_D": 0.0, "highest_filled_level_eV": -6.13, "orbital_gap_eV": 3.63, "zero_point_energy_kJ_per_mol": 8.3, "entropy_at_298_K_J_per_mol_K": 347, "strongest_harmonic_infrared_bands_[cm⁻¹,km/mol]": [[393, 173]], "atoms_Å": "Hf 0.000 0.000 0.000; Cl 0.525 -2.243 0.124; Cl -2.089 0.659 -0.722; Cl 1.567 1.585 0.594"}}, {"species": "F", "name": "fluorine atom", "formula": "F", "smiles": "[F]", "spin": "doublet", "⟨S²⟩_in_ωB97M-V": 0.752}], "run_times": ["search over shapes, conformers and spins, with the learned potential OrbMol-v2, 2 runs (4 to 5 atoms): 13 to 14 s each on 4 vCPUs (AMD EPYC).", "PBE0-D3(BJ) relaxations and vibrations, in the DFT code, 3 runs (1 to 5 atoms): 4 to 500 s each on 4 vCPUs (AMD EPYC).", "single points in four functionals, with PBE0's charges and bond orders, in the DFT code, 3 runs (1 to 5 atoms): 3 to 69 s each on 4 vCPUs (AMD EPYC).", "PBE0 single points without and with spin–orbit coupling, in the DFT code, 3 runs (2 to 5 atoms): 3 to 28 s each on 4 vCPUs (AMD EPYC).", "CCSD(T) in a triple-zeta basis, and MP2 in a quadruple-zeta one, in the DFT code (5 atoms): 29 s on 16 vCPUs (AMD EPYC).", "CCSD(T) in a triple-zeta basis, and MP2 in a quadruple-zeta one, in the DFT code (4 atoms): 118 s on 8 vCPUs (AMD EPYC).", "CCSD(T) in a triple-zeta basis, and MP2 in a quadruple-zeta one, in the DFT code (1 atoms): 4 s on 4 vCPUs (AMD EPYC).", "PBE0-D3(BJ) single points of the two unrelaxed fragments, in the DFT code (4 atoms): 21 s on 4 vCPUs (AMD EPYC)."]}